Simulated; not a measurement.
{"formula": "HgGaAlTe2Se2", "space_group": "C2", "property": "band gap", "method": {"name": "HSE06, without phonons or spin–orbit coupling, but for the values that name the coupling", "program": "dft", "known_error": "In our tests on 150 semiconductors to which it gave 1 to 4 eV, HSE06 missed the measured gap by 0.3 eV on average, and was up to about 1 eV too narrow in ionic ones."}, "notes": ["The change that spin–orbit coupling makes to the gap is from HSE06 made self-consistent with it.", "In our tests on 16 gaps under 4 eV, HSE06 with the coupling was 0.2 eV narrower than measured on average, and it can be 1 eV narrower in an ionic crystal.", "Coordinates of k are in the reciprocal axes of the conventional cell."], "values": {"band_gap_eV": 1.52, "gap_type": "indirect", "valence_top_at": "Γ", "conduction_bottom_at": "zone-boundary point k = (1, 0, −0.5)", "least_direct_gap_eV": 1.59, "least_direct_gap_at": "Γ", "band_gap_with_spin_orbit_eV": 1.35, "least_direct_gap_with_spin_orbit_eV": 1.42}, "structure": {"cell": {"a": 8.352, "b": 11.125, "c": 5.971, "beta": 133.38}, "sites": [["Hg", "2a", 0, 0, 0], ["Ga", "2a", 0, 0.49, 0], ["Al", "2b", 0, 0.2589, 0.5], ["Te", "4c", 0.2144, 0.6387, 0.4669], ["Se", "4c", 0.2279, 0.3587, 0.9913]], "relaxed_in": "r²SCAN+rVV10", "starting_structure": "a calculated one from the Open Quantum Materials Database"}, "ground_state": {"method": "r²SCAN+rVV10", "program": "dft", "energy_above_hull_meV_per_atom": 43, "band_gap_eV": 1.06, "band_gap_with_spin_orbit_eV": 0.93, "magnetic_order": "none"}, "run_times": {"this_property": ["HSE06 single point with band energies, 2 runs (7 atoms): 11 s (16 k-points, bands at 1 k-point) and 26 s (75 k-points, bands at 3 k-points) on 16 vCPUs (Intel Xeon).", "HSE06+SOC single point with band energies (7 atoms, 16 k-points, bands at 1 k-point): 76 s on 16 vCPUs (Intel Xeon).", "Together these used 30 vCPU-minutes."]}}